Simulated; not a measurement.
{"formula": "AgGa5S8", "space_group": "P-42m", "property": "dielectric response", "method": {"name": "r²SCAN perturbation theory, at 0 K", "program": "dft", "known_error": "In our tests against measurements, in r²SCAN, electronic permittivities over 5, in transition metals' compounds, were typically 16% too high (12 crystals), and static ones under 20 in those compounds were 13% off (10, mostly measured at room temperature)."}, "notes": ["The indices and the reflectance, at normal incidence, hold well below the gap and above the vibrations, and the polarisability is by Clausius and Mossotti's relation. A single permittivity is a mean over directions, and the single index and the reflectance follow from the mean electronic permittivity. The principal indices are listed lowest first, and the birefringence is their spread.", "Tensors have x along a and y in the plane of a and b, and a Born tensor is that of the atom at its site's listed position, with a row for each direction of the field. An element's sites are numbered in the structure's order.", "The listed frequencies are harmonic, at Γ and transverse, with each degenerate set given once. Stability away from Γ wasn't calculated.", "The static permittivity is for a cell that keeps its shape, so it leaves out any part from a piezoelectric strain.", "The remaining notes are on the crystal's structure and ground state.", "r²SCAN puts Cu's and Ag's filled d levels too high, so such a compound's gap is typically 0.6 to 1.1 eV too narrow, and can close."], "caution": "Some of these results are doubtful; see the notes after them.", "values": {"static_permittivity": 8.82, "electronic_permittivity": 5.63, "ionic_permittivity": 3.19, "refractive_index": 2.37, "principal_refractive_indices": [2.372, 2.372, 2.375], "birefringence": 0.003, "reflectance_below_the_gap": 0.166, "electronic_polarisability_Å3_per_formula_unit": 44.3, "static_permittivity_tensor": [[9.29, 0, 0], [0, 9.29, 0], [0, 0, 7.88]], "electronic_permittivity_tensor": [[5.63, 0, 0], [0, 5.63, 0], [0, 0, 5.64]], "born_charges_e": [{"site": "Ag", "mean": 1.01, "tensor": [[0.81, 0, 0], [0, 0.81, 0], [0, 0, 1.42]]}, {"site": "Ga1", "mean": 2.59, "tensor": [[2.39, 0, 0], [0, 2.39, 0], [0, 0, 3.01]]}, {"site": "Ga2", "mean": 2.63, "tensor": [[2.99, -0.38, 0], [0.5, 2.83, 0], [0, 0, 2.08]]}, {"site": "S1", "mean": -1.91, "tensor": [[-1.94, 0.49, -0.41], [0.49, -1.94, -0.41], [-0.34, -0.34, -1.86]]}, {"site": "S2", "mean": -1.62, "tensor": [[-1.76, 0.76, 0.21], [0.76, -1.76, 0.21], [-0.07, -0.07, -1.32]]}], "infrared_active_frequencies_cm-1": [47, 70, 84, 108, 136, 147, 164, 193, 221, 274, 278, 296, 336, 340, 356, 357, 364], "permittivity_that_each_adds": [0.03, 0.14, 0.17, 0.19, 0.13, 0.15, 0.15, 0.43, 0.0, 0.12, 0.04, 0.57, 0.04, 0.35, 0.24, 0.15, 0.31], "other_optical_frequencies_cm-1": [101, 103, 112, 212, 281, 304, 335, 344, 372, 377, 392], "highest_polar_longitudinal_frequency_cm-1": 396}, "structure": {"cell": {"a": 5.202, "c": 11.288}, "sites": [["Ag", "1a", 0, 0, 0], ["Ga", "1b", 0.5, 0.5, 0.5], ["Ga", "4m", 0, 0.5, 0.2602], ["S", "4n", 0.2391, 0.2391, 0.3892], ["S", "4n", 0.2624, 0.2624, 0.854]], "relaxed_in": "r²SCAN", "starting_structure": "a calculated one, made by putting other elements into a structure from the Materials Project or the Crystallography Open Database and relaxing it with the learned potential PET-OMat"}, "ground_state": {"method": "r²SCAN", "program": "dft", "energy_above_hull_meV_per_atom": 6, "magnetic_order": "none"}, "notes_on_the_results": {"notes": ["The k-mesh may be coarse for the vibrations. It wasn't refined further, since a small error in their forces would change the static permittivity by under 4%.", "Of the 3.19 that the ions add to the mean permittivity, 0.57 comes from the vibration at 296 cm⁻¹ (kinetic energy 70% S and 30% Ga), 0.43 from that at 193 cm⁻¹ (53% S and 38% Ga) and 0.35 from that at 340 cm⁻¹ (73% S and 27% Ga). The lowest vibration that adds 0.1 or more is at 70 cm⁻¹ (71% Ga and 22% S), and adds 0.14. The polar vibrations' mean frequency, weighted by what each adds and taken over inverse squares, is 164 cm⁻¹. That leaves out those under 70 cm⁻¹, which together add only 0.03.", "The lowest optical vibration's kinetic energy is 66% Ag, 19% Ga and 16% S, and the highest one's 65% S and 35% Ga."]}, "run_times": {"this_property": ["r²SCAN DFPT Γ-point phonons, permittivity and Born charges with their ground state (14 atoms, 75 k-points, further k-points of its own for the field's response): 77 s on 16 vCPUs (AMD EPYC)."]}}